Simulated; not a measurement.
{"formula": "Cs2NbIBr5", "space_group": "I4mm", "property": "effective masses", "method": {"name": "r²SCAN+rVV10 without spin–orbit coupling or phonons, as the bare bands' conductivity masses, averaged over each edge's carriers at 300 K", "program": "The DFT code and BoltzTraP2 26.3.1", "known_error": "We have no test on magnets, whose masses depend strongly on the functional."}, "notes": ["A carrier's mass is the harmonic mean over directions.", "The distance to the next band is the least at one k-point, among the states within 0.1 eV of the edge.", "The masses are averaged over magnetic domains.", "A density-of-states mass is that of one band with both spins which would hold as many carriers.", "Spin–orbit coupling on its heavy atoms can change the masses markedly.", "The moments are held in their order, which a real crystal may have lost at 300 K. Another order, even of nearly the same energy, can halve or double a heavy mass.", "Coordinates of k are in the reciprocal axes of the conventional cell.", "The remaining notes are on the crystal's structure and ground state.", "Without a U, the gap in r²SCAN+rVV10 of a compound with moments on an open d shell can be several times too narrow.", "r²SCAN+rVV10 can choose the wrong magnetic order, or give one to a crystal that really has none."], "caution": "Some of these results are doubtful; see the notes after them.", "values": {"electron_mass_mₑ": 2.1, "electron_masses_by_direction_mₑ": {"in the ab plane": 1.7, "along c": 3.4}, "electron_density_of_states_mass_mₑ": 1.9, "effective_density_of_conduction_states_at_300_K_per_cm3": 6.6e+19, "conduction_bottom_at": "zone-boundary point k = (0, 0, 1)", "distance_to_the_next_conduction_band_of_its_spin_eV": 0.0, "distance_to_the_conduction_bottom_of_the_other_spin_eV": 0.45, "hole_mass_mₑ": 1.9, "hole_masses_by_direction_mₑ": {"in the ab plane": 2.0, "along c": 1.6}, "hole_density_of_states_mass_mₑ": 1.1, "effective_density_of_valence_states_at_300_K_per_cm3": 3e+19, "valence_top_at": "zone-boundary point k = (0, 0, 1)", "distance_to_the_next_valence_band_of_its_spin_eV": 1.8, "distance_to_the_valence_top_of_the_other_spin_eV": 1.35}, "structure": {"cell": {"a": 7.657, "c": 10.942}, "sites": [["Cs", "4b", 0, 0.5, 0], ["Nb", "2a", 0, 0, 0.2487], ["I", "2a", 0, 0, 0.5062], ["Br", "2a", 0, 0, 0.0107], ["Br", "8c", 0.2379, 0.2379, 0.2509]], "relaxed_in": "r²SCAN+rVV10", "starting_structure": "a calculated one from the Alexandria database"}, "ground_state": {"method": "r²SCAN+rVV10", "program": "dft", "energy_above_hull_meV_per_atom": 5, "magnetic_order": "ferromagnetic", "kind_of_order_is_decided_in_this_method": false}, "notes_on_the_results": {"notes": ["The gap of these bands, 0.16 eV, is well under HSE06's, 1.20, so their edges may be other states than the real ones, or have other shapes.", "The remaining notes are on the crystal's structure and ground state.", "The magnetic order is undecided, since the lowest states are too close to rank with confidence.", "A distortion to a lower symmetry strains the crystal by up to 0.2% and shifts atoms by up to 0.01 Å, which is averaged out in the structure that is given."]}, "run_times": {"this_property": ["r²SCAN+rVV10 single point with band energies, 5 runs (9 atoms, 5×5×5 k-mesh, spin-polarised): from 15 s (bands at 87 k-points) to 84 s (bands at 320 k-points) on 16 vCPUs, summing to 3.4 min.", "BoltzTraP2, band interpolation and Boltzmann transport (9 atoms, 4 bands, 287 irreducible k-points): 3 s on 4 vCPUs (Intel Xeon).", "Together these used 55 vCPU-minutes."]}}